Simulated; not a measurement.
{"formula": "ZrF4", "space_group": "P2_1/c", "property": "point defect", "of": {"defect": "F vacancy", "site": ["F", "4e", 0.1414, 0.6578, 0.5213]}, "method": {"name": "HSE06 supercell at one k-point, with the atoms held where r²SCAN left them after a search in PBEsol, and corrected for its size", "program": "VASP 6.6.1, with our DFT code for the band gap and the permittivities, and pydefect 0.10.1 for the correction", "known_error": "Seven anion vacancies' levels were 0.5 eV from measured ones on average."}, "notes": ["The remaining notes are on the crystal's structure and ground state.", "The measured crystal that matches it was made under high pressure, and may be only metastable at normal pressure.", "The gap of a halide in r²SCAN is typically 25 to 35% too narrow, by our tests."], "caution": "Some of these results are doubtful; see the notes after them.", "structure": {"cell": {"a": 5.589, "b": 5.602, "c": 7.98, "beta": 105.91}, "sites": [["Zr", "4e", 0.2117, 0.1666, 0.1698], ["F", "4e", 0.0053, 0.0399, 0.7086], ["F", "4e", 0.1414, 0.6578, 0.5213], ["F", "4e", 0.3131, 0.2405, 0.4522], ["F", "4e", 0.4827, 0.0423, 0.7348]], "relaxed_in": "r²SCAN", "starting_structure": "a measured one from the Crystallography Open Database"}, "values": {"host_band_gap_eV": 7.84, "stable_charges": [1, 0], "transition_levels": [{"charges": "+1/0", "above_valence_band_eV": 7.2, "below_conduction_band_eV": 0.64}]}, "ground_state": {"method": "r²SCAN", "program": "our DFT code", "energy_above_hull_meV_per_atom": 0, "magnetic_order": "none"}, "notes_on_the_results": {"notes": ["Charges from +1 to −1 were calculated, in a supercell of 80 atoms whose images lie 10.1 Å apart. There, at one mean-value k-point, away from Γ, VASP relaxed seven defect structures with PBEsol, and then, with r²SCAN, the best at each charge that the defect held. A relaxation stops, often at its first step in the second functional, once it is predicted to gain under 4 meV more in the first or 8 meV in the second, and that gain is counted. One that runs out of steps may have up to 50 meV left. The size correction (after Kumagai and Oba) uses a static permittivity of 8.7 to 12.4 by axis. Of three sites it is on the one that is lowest at a charge of +1, by 0.77 and 0.87 eV in PBEsol. Its other charges were started only there, and on another site its levels may differ. Of the four sites that F has, only three were calculated.", "VASP then ran HSE06 on two of the defect's structures and on the perfect cell, with the atoms held. Those are the states that were stable in r²SCAN or might become so, and the hybrid hasn't tested any other charge. The valence-band top is the perfect cell's highest level, moved by r²SCAN's step from its k-point to the true top, and the gap of 7.8 eV is HSE06's by our DFT code.", "As the Fermi level rises through the gap, the defect's charge goes from +1 to 0. (+1/0) lies 7.20 eV above the valence-band top and 0.64 eV below the conduction-band bottom. No negative state was found to be stable in the gap.", "Counting from the valence-band top, the study from r²SCAN's energies, in the same gap, has (+1/0) at 6.98 eV.", "At a charge of +1, its 2 nearest Zr (at first 2.14 Å away) move about 0.2 Å outwards, and its 4 nearest F (at first 2.33 to 2.59 Å away) move by 0.1 to 0.5 Å inwards. At a charge of 0, with one unpaired electron and 89% of the atoms' spin on two Zr, its 2 nearest Zr (at first 2.14 Å away) move about 0.1 Å outwards, and its 4 nearest F (at first 2.33 to 2.59 Å away) move about 0.15 Å inwards.", "HSE06 often makes so wide a gap too narrow, by a few tenths of an eV or, in the widest, by over 2 eV, so levels may lie further from one edge or both than is given, and one just inside the true gap may be missed."]}, "run_times": {"this_property": ["Our DFT code, r²SCAN single point (20 atoms, 40 k-points): 8 s on 4 vCPUs (AMD EPYC).", "Our DFT code, HSE06 single point with band energies (20 atoms, 24 k-points, bands at 4 k-points): 82 s on 16 vCPUs (AMD EPYC).", "Our DFT code, r²SCAN single point with band energies (20 atoms, 90 k-points, bands at 4 k-points): 16 s on 4 vCPUs (AMD EPYC).", "Our DFT code, r²SCAN DFPT Γ-point phonons, permittivity and Born charges with their ground state (20 atoms, 40 k-points, further k-points of its own for the field's response): 41 s on 16 vCPUs (AMD EPYC).", "pydefect, finite-size charge corrections, 8 runs: 2 to 3 s each on 4 vCPUs (AMD EPYC), summing to 20 s.", "Its runs, timed or not, include those on the perfect crystal, and the semilocal search for the defect's structures."]}}